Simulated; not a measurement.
{"fragment": "Mo(NH3)(CO)", "formula": "MoCH3NO", "face": "β-Mo₂N(001)", "about": "Part of a network of reactions for the thermal atomic layer deposition of Mo2N on itself. The slab was cut from the crystal at rev-vdW-DF2's lattice (a = 4.244, c = 7.987 Å), and is 10.3 Å thick, with its lowest 67% of atoms held and Mo and N outermost. In rev-vdW-DF2 it had the lowest surface energy of 12 endings with the film's own formula, of 8 low-index faces that aren't polar, each in its smallest cell. In rev-vdW-DF2's tests of this slab with Cl, CO and an adatom, a finer k-mesh than the energies' moved an energy of adsorption by up to 0.03 eV (1.3%), a wider cell (where the site was the same) by 0.01 eV (0.4%), and more held layers by 0.01 eV (0.6%), where the percentages are of those energies' mean size. In rev-vdW-DF2 3.5% of the bulk crystal's phonon modes are imaginary, down to 125i cm⁻¹, so it may distort, though this slab didn't. By that functional's static energies this ending would take up more N wherever the film is stable, so a lone fragment here binds to a face that would probably be partly covered. Vibrations are taken on a rigid slab, so by the reduced mass the stretch of a bond to one of its N, other than H's, can be a quarter or more too low. The film is taken to be this form of the crystal, though it may grow in another, or be amorphous.", "method": "Plane-wave PAW DFT. rev-vdW-DF2 made the structures and vibrations, from starts that learned potentials proposed, and r²SCAN+rVV10, optB88-vdW and RPBE are single points on those structures. optB88-vdW is close kin to rev-vdW-DF2, so their agreement shows little, and RPBE has no dispersion, so it binds large fragments too weakly. A star marks what is adsorbed. Each fragment is alone in its cell on a clean face, where a film that grows is crowded and rough. Energies are electronic, with no zero-point energy unless they say so. The slab is Mo72N36, with its lowest 72 atoms held, in a cell of 1.08 nm² by 27.5 Å, with a dipole correction. Its k-mesh is 2×2 shifted for structures and 3×3 shifted for energies, which are extrapolated from a Gaussian smearing of 0.2 eV. Each energy had a search for lower electronic states. rev-vdW-DF2's also tested for a magnet, and the other methods have spin only where it found one. Free molecules and solids were relaxed in rev-vdW-DF2 too, in cells and meshes of their own, and each method has one cutoff for them and the slab. Atoms count as bonded within 1.22 times the sum of their covalent radii plus 0.1 Å, and hollows of different stacking aren't told apart. Wavenumbers are with the slab held still, so by the reduced mass the stretch of a bond to one of its atoms is too low, by up to about half where that atom is much the lighter.", "search": "The learned potential PET-MAD relaxed 112 starts, which were made by docking it at random sites. It then tried 64 changes to the lowest. Another learned potential relaxed 144 more starts. DFT relaxed 5 of the proposed structures.", "known_errors": ["Against 9 binding energies of H, O and small molecules on Ru, Rh and Ir, derived from measurements, the mean absolute error was 0.33 eV (29% of the mean size) in rev-vdW-DF2, 0.49 (43%) in r²SCAN+rVV10, 0.33 (29%) in optB88-vdW and 0.29 (25%) in RPBE. In rev-vdW-DF2, all of them were too strong. RPBE's error is mostly that of NH₃ and two alkanes, which it binds too weakly or not at all. In rev-vdW-DF2, 7 differences between them of over 0.2 eV (0.61 on average) were 25% off, and 100% had the right sign. So rev-vdW-DF2 missed our pass mark (0.2 eV and 25%, with differences under 50% off and 85% right in sign). Trends between faces are barely tested. No measured case had a halogen, a precursor or a large ligand, or was on Mo or a compound.", "In all 26 whole reactions that were checked against tabulated enthalpies (of metal halides, carbonyls and RuO₄), all four methods put the way from the gaseous precursor to the film too far uphill, by a mean 1.6 to 1.9 eV a molecule (47% to 57% of the mean size). Their spread doesn't show this error, and how it's shared among the steps is unknown.", "A random 75 early fragments were searched again, about three times as hard and from another seed. In rev-vdW-DF2 that found a state over 0.1 eV lower (3% of a mean formation energy) in 6 of them, by at most 0.8 eV. The larger ones among them had had about 50 to 65 starts on PET-MAD, where later ones have 112."], "first_starts_that_became_something_else_on_PET-MAD": {"Mo(NH3)* + CO*": 5, "Mo(CO)* + NH3*": 1}, "formation_energy_eV": {"reaction": "Mo(solid) + CH4(g) + H2O(g) + NH3(g) → Mo(NH3)(CO)* + 3 H2(g)", "rev-vdW-DF2": 1.24, "r²SCAN+rVV10": 1.31, "optB88-vdW": 1.04, "RPBE": 2.17, "range": "1.13 eV, 78% of their mean size (0.27 eV without RPBE)", "signs": "agree"}, "in_rev-vdW-DF2": {"bonded": "Mo to 3 Mo and 1 N; C to 1 Mo", "bonds_to_the_slab_Å": {"Mo1–N(s)": [2.03], "Mo1–Mo(s)": [2.31, 2.82, 2.85], "C2–Mo(s)": [1.97]}, "own_bonds_Å": {"Mo1–C2": 2.17, "Mo1–O3": 2.37, "C2–O3": 1.23, "Mo1–N4": 2.25, "N4–H5": 1.03, "N4–H6": 1.02, "N4–H7": 1.02}, "bader_charge_e": -0.02, "bader_charges_e": {"Mo1": 0.75, "C2": 0.31, "O3": -1.15, "N4": -1.08, "H5": 0.38, "H6": 0.38, "H7": 0.38}, "work_function_eV": {"clean": 4.15, "with_it": 3.5}, "d_band_centre_of_the_bonded_atoms_when_clean_eV": -0.32, "largest_move_of_a_slab_atom_Å": 0.32, "wavenumbers_cm-1": "67 81 86 128 132 164 189 240 380 403 434 548 561 580 1159 1574 1580 1587 3300 3405 3438", "poses_and_their_eV_above_it_on_the_structures_mesh": [["Mo to 3 Mo and 1 N; C to 1 Mo", 0.0], ["Mo to 3 Mo and 1 N; C to 2 Mo; O to 1 Mo", 0.03], ["Mo to 3 Mo and 1 N; C to 4 Mo", 0.11], ["Mo to 4 Mo; C to 1 Mo; O to 1 Mo", 0.17]], "structure_Å": "Mo1 0.00 0.00 1.55; C2 -1.27 -1.73 1.88; O3 -1.32 -1.30 3.02; N4 0.43 1.49 3.19; H5 0.61 2.38 2.71; H6 1.25 1.27 3.76; H7 -0.37 1.62 3.82; Mo(s) -1.05 1.00 -0.25; N(s) 0.64 -0.71 -0.24; Mo(s) 2.01 0.96 -0.22; Mo(s) -1.09 -2.05 -0.06"}, "run_times": ["a search for a fragment's poses with the learned potential PET-MAD (115 atoms): 1,552 s on 16 vCPUs (AMD EPYC).", "relaxations with a learned potential, and not DFT (115 atoms): 30 s on one shared H100.", "rev-vdW-DF2 relaxation of a slab, 6 runs (108 to 115 atoms): 56 to 1,119 s each on 16 vCPUs (AMD EPYC, Intel Xeon).", "rev-vdW-DF2 single point on a slab, with a search for lower electronic states, 4 runs (108 to 115 atoms): 31 to 2,916 s each on 16 vCPUs (AMD EPYC, Intel Xeon).", "r²SCAN+rVV10 single point on a slab, with a search for lower electronic states, 2 runs (108 to 115 atoms): 227 to 234 s each on 16 vCPUs (AMD EPYC).", "optB88-vdW single point on a slab, with a search for lower electronic states, 2 runs (108 to 115 atoms): 70 to 95 s each on 16 vCPUs (AMD EPYC, Intel Xeon).", "RPBE single point on a slab, with a search for lower electronic states, 2 runs (108 to 115 atoms): 122 to 168 s each on 16 vCPUs (Intel Xeon).", "rev-vdW-DF2 force constants of an adsorbate by finite differences in the DFT code, 2 runs (115 atoms): 718 to 1,646 s each on 16 vCPUs (Intel Xeon)."]}